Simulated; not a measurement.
{"formula": "LaBiO3", "space_group": "R3c", "property": "refractive index and optical absorption", "method": {"name": "r²SCAN by independent particles, moved to HSE06's gap, without excitons, local fields, phonons or spin–orbit coupling", "program": "dft", "known_error": "In our tests on 54 crystals with direct gaps over 1.2 eV, it missed the refractive index measured below the gap by 3% on average, while Abbe numbers were about a quarter too high, and absorption near the edge was often only half the measured."}, "notes": ["If p, d or f levels of Bi form a band edge, spin–orbit coupling mixes them, which can brighten a weak or forbidden transition, though not one that parity forbids. r²SCAN misplaces the f levels of La, so the transitions from or to them are unreliable.", "The onsets share the error of HSE06's gap. In our tests on 56 compounds of Tl, Pb or Bi, HSE06 without spin–orbit coupling missed the measured gap by 0.5 eV on average, and was usually too wide.", "Coordinates of k are in the reciprocal axes of the conventional cell.", "The remaining notes are on the crystal's structure and ground state.", "With spin–orbit coupling a gap in r²SCAN is usually too narrow, so it needn't be nearer the real one than the gap without."], "caution": "Some of these results are doubtful; see the notes after them.", "structure": {"cell": {"a": 6.343, "c": 14.746}, "sites": [["La", "6a", 0, 0, 0], ["Bi", "6a", 0, 0, 0.2247], ["O", "18b", 0.0137, 0.27, 0.1279]], "relaxed_in": "r²SCAN", "starting_structure": "a calculated one from the Materials Project"}, "values": {"refractive_index_at_long_wavelengths": 2.22, "electronic_permittivity": 4.93, "refractive_index_at_589_nm": 2.3, "refractive_index_at_589_nm_by_polarisation": {"across c": 2.31, "along c": 2.28}, "birefringence_at_long_wavelengths": 0.025, "birefringence_at_589_nm": 0.03, "abbe_number": 21, "onset_of_direct_absorption_at_1_per_μm_eV": 4.5, "onset_above_band_gap_eV": 0.11, "onset_of_direct_absorption_at_10_per_μm_eV": 4.6, "direct_absorption_at_589_nm_per_μm": 0, "efficiency_of_an_ideal_solar_cell_0.5_μm_thick_by_direct_absorption_percent": 0.0}, "ground_state": {"method": "r²SCAN", "program": "dft", "energy_above_hull_meV_per_atom": 83, "magnetic_order": "none"}, "notes_on_the_results": {"notes": ["Every transition is moved up by 0.68 eV, which makes the least direct gap 4.50 eV, as in HSE06. The band gap in HSE06 is 4.39 eV, and without phonons nothing is absorbed between the two.", "The transition across r²SCAN's least direct gap, at the zone-boundary point k = (0, 0.5, 1), is weak: its Kane energy 2|p|²/m is 0.50 eV, as a mean over polarisations (0.75 across c and 0.00 along c). The first transition at that point whose mean Kane energy is 1 eV or more lies 0.20 eV higher.", "The polarisations' onsets lie close together: their spread, from where one reaches 1 per μm to where all do, is 0.06 eV.", "Up to 11 eV, the mean ε₂, smoothed, has peaks of 6.5 at 4.9 eV, 8.0 at 6.3 eV and 7.0 at 7.5 eV.", "Spin–orbit coupling, which is left out, narrows the least direct gap by 0.51 eV, and may move the onsets by as much.", "The remaining notes are on the crystal's structure and ground state.", "Without spin–orbit coupling, a wide gap in r²SCAN of an oxide of Bi is typically within about 10% of the measured edge of absorption."]}, "run_times": {"this_property": ["HSE06 single point with band energies (10 atoms, 3×3×3 k-mesh, bands at 3 k-points): 25 s on 16 vCPUs (AMD EPYC).", "r²SCAN single point with independent-particle optics, 2 runs (10 atoms, 98 k-points): 12 s (1 k-point for the optics, 44 empty bands) and 2.5 min (59 empty bands) on 4 vCPUs (AMD EPYC).", "Together these used 18 vCPU-minutes."]}}